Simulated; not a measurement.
{"material": "Na(110) on Zr-ended ZrB₂(0001) (aluminium diboride structure)", "family": "metal films on borides", "design": {"metal": "Na(110)", "substrate": "ZrB2(0001):Zr"}, "interface": "Na(110) on Zr-ended ZrB₂(0001) (aluminium diboride structure)", "metal_structure": "bcc", "model": "A clean film on a clean face, at 0 K. It is strained to a common cell with at least six of its atoms to a layer, and never to a smaller one or a multiple of that, even where the two lattices match, so it usually meets the face at many different sites. The work of adhesion is the work to part them, or twice the metal's surface energy if that is less. The contact angle follows from it by the Young–Dupré equation.", "method": "r²SCAN+rVV10 with PAW at 450 eV, in the DFT code. The learned potential PET-MAD searched for the face's reconstruction and the film's placing, and DFT relaxed the lowest that it found, with the ceramic's lower half held and the film's outer layers rigid. There is no dipole correction. Each material's crystal and surface energy, and an insulator's band edges, were calculated once beforehand, and aren't among this design's timed runs.", "check_against_measurements": {"summary": "The work of adhesion was compared with published wetting, mostly read at second hand (Samsonov 1973, Passerone 2006 and 2007, and others). Nearly all is of liquid drops, whose works were divided by 0.78, the median ratio of the liquids' measured tensions to the calculated surface energies. On 18 pairs, changes were 1.21 J/m² off, against 1.36 for predicting none. All 18 were calculated to wet fully, though 13 were measured at over 90°, perhaps on oxidised faces. Each value is then twice the metal's surface energy, whatever the substrate. With one disputed pair, Cu on TiB₂, the method is no better than predicting no change. The height is unchecked. Those pairs are all on TiB₂, ZrB₂ and HfB₂, so the other borides are unchecked, as are films of Sb, Bi and compounds.", "properties": {"work of adhesion": {"bar": "missed, with an error in a change of 1.21 J/m² where at most 0.45 was allowed, and 55% of signs right where 80% were needed", "least_change_taken_as_resolved": "1.3 J/m²"}}}, "work_of_adhesion_J_per_m2": 0.53, "work_to_part_J_per_m2": 1.25, "work_to_part_before_sides_relax_J_per_m2": 1.27, "work_to_part_by_PET_MAD_J_per_m2": 1.19, "given_back_as_sides_relax_J_per_m2": {"film": 0.02, "ceramic": 0.0}, "contact_angle_degrees": 0, "metal_surface_energy_J_per_m2": 0.26, "ceramic_surface_energy_mean_of_both_faces_J_per_m2": 4.35, "first_layer_above_highest_ceramic_atom_angstrom": 3.08, "first_layer_to_nearest_ceramic_atom": {"Na–B": {"least_angstrom": 4.75, "mean_angstrom": 4.84, "film_atoms": 6, "film_atoms_near_the_least": 6, "near_means_within_angstrom": 0.35}, "Na–Zr": {"least_angstrom": 3.27, "mean_angstrom": 3.38, "film_atoms": 6, "film_atoms_near_the_least": 6, "near_means_within_angstrom": 0.35}}, "in_the_top_angstrom_of_a_cell_of_the_bare_face": "1 Zr", "area_angstrom2": 78.0, "film_principal_strains": [0.0491, -0.0106], "angle_as_laid_between_film_shortest_in_plane_bond_and_face_shortest_repeat_degrees": 13.9, "k_mesh": [3, 3, 1], "structure_relaxed_by_PET_MAD": {"cell_angstrom": [[-1.582, 8.22, 0.0], [-9.492, 0.0, 0.0], [0.0, 0.0, 31.86]], "elements": ["B", "B", "B", "B", "B", "B", "B", "B", "B", "B", "B", "B", "B", "B", "B", "B", "B", "B", "Zr", "Zr", "Zr", "Zr", "Zr", "Zr", "Zr", "Zr", "Zr", "B", "B", "B", "B", "B", "B", "B", "B", "B", "B", "B", "B", "B", "B", "B", "B", "B", "B", "Zr", "Zr", "Zr", "Zr", "Zr", "Zr", "Zr", "Zr", "Zr", "B", "B", "B", "B", "B", "B", "B", "B", "B", "B", "B", "B", "B", "B", "B", "B", "B", "B", "Zr", "Zr", "Zr", "Zr", "Zr", "Zr", "Zr", "Zr", "Zr", "Na", "Na", "Na", "Na", "Na", "Na", "Na", "Na", "Na", "Na", "Na", "Na", "Na", "Na", "Na", "Na", "Na", "Na", "Na", "Na", "Na", "Na", "Na", "Na"], "positions_angstrom": [[-6.327, 1.827, 5.5], [-7.909, 4.567, 5.5], [-9.491, 7.307, 5.5], [-3.163, 1.827, 5.5], [-4.745, 4.567, 5.5], [-6.327, 7.307, 5.5], [-9.491, 1.827, 5.5], [-1.581, 4.567, 5.5], [-3.163, 7.307, 5.5], [-4.747, 0.914, 5.5], [-6.328, 3.654, 5.5], [-7.91, 6.394, 5.5], [-1.583, 0.914, 5.5], [-3.165, 3.654, 5.5], [-4.747, 6.394, 5.5], [-7.91, 0.914, 5.5], [-9.492, 3.654, 5.5], [-1.583, 6.394, 5.5], [-6.328, 0.0, 7.142], [-7.91, 2.74, 7.142], [-9.492, 5.48, 7.142], [-3.164, 0.0, 7.142], [-4.746, 2.74, 7.142], [-6.328, 5.48, 7.142], [-9.492, 0.0, 7.142], [-1.582, 2.74, 7.142], [-3.164, 5.48, 7.142], [-6.328, 1.827, 8.954], [-7.91, 4.567, 8.954], [-9.492, 7.307, 8.954], [-3.164, 1.827, 8.954], [-4.746, 4.567, 8.954], [-6.328, 7.307, 8.954], [-9.492, 1.827, 8.954], [-1.582, 4.567, 8.954], [-3.164, 7.307, 8.954], [-4.746, 0.913, 8.954], [-6.328, 3.653, 8.954], [-7.91, 6.393, 8.954], [-1.582, 0.913, 8.954], [-3.164, 3.653, 8.954], [-4.746, 6.393, 8.954], [-7.91, 0.913, 8.954], [-9.492, 3.653, 8.954], [-1.582, 6.393, 8.954], [-6.329, 0.001, 10.733], [-7.91, 2.741, 10.732], [-9.492, 5.483, 10.734], [-3.164, 0.002, 10.733], [-4.748, 2.742, 10.733], [-6.328, 5.481, 10.732], [0.0, 0.003, 10.732], [-1.583, 2.743, 10.732], [-3.165, 5.484, 10.731], [-6.333, 1.824, 12.513], [-7.907, 4.566, 12.511], [-9.491, 7.31, 12.511], [-3.165, 1.832, 12.503], [-4.748, 4.569, 12.51], [-6.325, 7.305, 12.509], [-9.49, 1.831, 12.51], [-1.586, 4.574, 12.505], [-3.16, 7.311, 12.508], [-4.747, 0.912, 12.506], [-6.33, 3.654, 12.511], [-7.907, 6.393, 12.509], [-1.576, 0.921, 12.507], [-3.168, 3.662, 12.505], [-4.743, 6.396, 12.509], [-7.91, 0.915, 12.514], [-9.492, 3.657, 12.507], [-1.584, 6.4, 12.509], [-6.316, -0.017, 14.248], [-7.919, 2.745, 14.26], [-9.493, 5.48, 14.243], [-3.147, 0.015, 14.231], [-4.752, 2.73, 14.238], [-6.32, 5.477, 14.258], [0.008, 0.006, 14.258], [-1.594, 2.76, 14.24], [-3.164, 5.487, 14.258], [-5.454, 7.408, 17.333], [-8.527, 9.371, 17.323], [-12.028, 10.028, 17.337], [-5.68, 12.009, 17.327], [-9.501, 13.008, 17.308], [-11.088, 6.382, 17.309], [-4.749, 5.625, 20.446], [-8.197, 7.013, 20.345], [-11.607, 8.336, 20.47], [-5.542, 9.724, 20.327], [-8.96, 11.127, 20.459], [-12.386, 12.429, 20.345], [-5.175, 7.685, 23.383], [-8.602, 9.055, 23.383], [-12.03, 10.425, 23.383], [-5.966, 11.795, 23.383], [-9.393, 13.165, 23.383], [-11.239, 6.315, 23.383], [-4.779, 5.63, 26.36], [-8.207, 7.0, 26.36], [-11.634, 8.37, 26.36], [-5.57, 9.74, 26.36], [-8.998, 11.11, 26.36], [-12.425, 12.48, 26.36]]}, "structure_relaxed_by_DFT": {"cell_angstrom": [[-1.582, 8.22, 0.0], [-9.492, 0.0, 0.0], [0.0, 0.0, 31.86]], "elements": ["B", "B", "B", "B", "B", "B", "B", "B", "B", "B", "B", "B", "B", "B", "B", "B", "B", "B", "Zr", "Zr", "Zr", "Zr", "Zr", "Zr", "Zr", "Zr", "Zr", "B", "B", "B", "B", "B", "B", "B", "B", "B", "B", "B", "B", "B", "B", "B", "B", "B", "B", "Zr", "Zr", "Zr", "Zr", "Zr", "Zr", "Zr", "Zr", "Zr", "B", "B", "B", "B", "B", "B", "B", "B", "B", "B", "B", "B", "B", "B", "B", "B", "B", "B", "Zr", "Zr", "Zr", "Zr", "Zr", "Zr", "Zr", "Zr", "Zr", "Na", "Na", "Na", "Na", "Na", "Na", "Na", "Na", "Na", "Na", "Na", "Na", "Na", "Na", "Na", "Na", "Na", "Na", "Na", "Na", "Na", "Na", "Na", "Na"], "positions_angstrom": [[-6.327, 1.827, 5.5], [-7.909, 4.567, 5.5], [-9.491, 7.307, 5.5], [-3.163, 1.827, 5.5], [-4.745, 4.567, 5.5], [-6.327, 7.307, 5.5], [-9.491, 1.827, 5.5], [-1.581, 4.567, 5.5], [-3.163, 7.307, 5.5], [-4.747, 0.914, 5.5], [-6.328, 3.654, 5.5], [-7.91, 6.394, 5.5], [-1.583, 0.914, 5.5], [-3.165, 3.654, 5.5], [-4.747, 6.394, 5.5], [-7.91, 0.914, 5.5], [-9.492, 3.654, 5.5], [-1.583, 6.394, 5.5], [-6.328, 0.0, 7.142], [-7.91, 2.74, 7.142], [-9.492, 5.48, 7.142], [-3.164, 0.0, 7.142], [-4.746, 2.74, 7.142], [-6.328, 5.48, 7.142], [-9.492, 0.0, 7.142], [-1.582, 2.74, 7.142], [-3.164, 5.48, 7.142], [-6.328, 1.827, 8.954], [-7.91, 4.567, 8.954], [-9.492, 7.307, 8.954], [-3.164, 1.827, 8.954], [-4.746, 4.567, 8.954], [-6.328, 7.307, 8.954], [-9.492, 1.827, 8.954], [-1.582, 4.567, 8.954], [-3.164, 7.307, 8.954], [-4.746, 0.913, 8.954], [-6.328, 3.653, 8.954], [-7.91, 6.393, 8.954], [-1.582, 0.913, 8.954], [-3.164, 3.653, 8.954], [-4.746, 6.393, 8.954], [-7.91, 0.913, 8.954], [-9.492, 3.653, 8.954], [-1.582, 6.393, 8.954], [-6.328, -0.002, 10.737], [-7.91, 2.739, 10.737], [-9.492, 5.48, 10.737], [-3.164, -0.0, 10.736], [-4.747, 2.74, 10.736], [-6.328, 5.479, 10.737], [0.0, 0.001, 10.737], [-1.583, 2.741, 10.736], [-3.165, 5.481, 10.736], [-6.33, 1.822, 12.505], [-7.909, 4.564, 12.506], [-9.493, 7.306, 12.504], [-3.165, 1.83, 12.499], [-4.747, 4.566, 12.505], [-6.325, 7.303, 12.503], [-9.492, 1.829, 12.504], [-1.585, 4.572, 12.5], [-3.162, 7.31, 12.502], [-4.748, 0.909, 12.5], [-6.33, 3.649, 12.505], [-7.908, 6.388, 12.503], [-1.58, 0.918, 12.502], [-3.169, 3.656, 12.503], [-4.746, 6.393, 12.503], [-7.91, 0.911, 12.506], [-9.491, 3.654, 12.502], [-1.584, 6.396, 12.506], [-6.323, -0.024, 14.192], [-7.915, 2.734, 14.202], [-9.495, 5.479, 14.187], [-3.151, 0.011, 14.18], [-4.757, 2.724, 14.189], [-6.319, 5.472, 14.199], [0.003, 0.011, 14.201], [-1.59, 2.763, 14.183], [-3.173, 5.489, 14.196], [-5.367, 7.443, 17.294], [-8.524, 9.292, 17.298], [-12.073, 10.108, 17.292], [-5.765, 11.978, 17.297], [-9.488, 12.965, 17.255], [-11.109, 6.409, 17.254], [-4.745, 5.622, 20.448], [-8.185, 6.993, 20.336], [-11.599, 8.343, 20.445], [-5.543, 9.725, 20.348], [-8.965, 11.115, 20.447], [-12.392, 12.451, 20.341], [-5.174, 7.68, 23.415], [-8.602, 9.05, 23.415], [-12.029, 10.42, 23.415], [-5.965, 11.79, 23.415], [-9.393, 13.16, 23.415], [-11.238, 6.31, 23.415], [-4.779, 5.625, 26.391], [-8.206, 6.995, 26.391], [-11.634, 8.365, 26.391], [-5.57, 9.735, 26.391], [-8.997, 11.105, 26.391], [-12.425, 12.475, 26.391]]}, "work_of_adhesion_is_capped": "The calculated work to part is larger than the metal's own work of cohesion, so the work of adhesion is the latter. The work to part is the interface's, and a margin of under about 0.1 J/m² doesn't settle which would break first.", "run_times": ["search of a film's placings with PET-MAD (105 atoms): 78 s on 16 vCPUs (AMD EPYC).", "r²SCAN+rVV10 relaxation of a slab, 5 runs (24 to 105 atoms): 14 to 110 s each on 16 vCPUs (AMD EPYC, Intel Xeon)."]}